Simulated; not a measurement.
{"formula": "GaZr2(PO4)3", "space_group": "R-3c", "property": "surface energy and band edges", "of": {"face": "(1 1 -2 0)", "termination": "2 O, with half a plane of O at 0.64 Å, P at 0.88 Å, half a plane of O at 1.75 Å, 2 P at 2.15 Å, 2 O at 2.35 Å and 4 O at 2.79 Å beneath it as cut"}, "method": {"name": "r²SCAN on a slab, with HSE06 for the band edges that are marked so", "program": "dft", "known_error": "In our tests on ten faces, ionisation energies were on average 0.4 eV off in HSE06 and 0.8 in r²SCAN, and up to 1.1 and 1.7 too low (MgO), and seven faces' affinities 0.3 and 0.4 eV off on average, and up to 0.9 and 1.2; the surface energy is untested."}, "notes": ["The band edges are the crystal's own, and leave out the face's states in the gap.", "The cut isn't flat, but goes round some atoms.", "The cut breaks 6.6 Ga–O (2.77 Å) and 6.6 Zr–O (2.09 Å) bonds per nm², for the two new faces together.", "The slab is bare and stoichiometric. A learned potential (PET-OMat) chose its cut and starting positions, from which r²SCAN relaxed it, with its middle held. A reconstruction may have been missed.", "The remaining notes are on the crystal's structure and ground state.", "The gap in r²SCAN is typically 20 to 30% too narrow, by our tests."], "structure": {"cell": {"a": 8.8, "c": 23.79}, "sites": [["Ga", "6b", 0, 0, 0], ["Zr", "12c", 0, 0, 0.1486], ["P", "18e", 0.2879, 0, 0.25], ["O", "36f", 0.0255, 0.1977, 0.906], ["O", "36f", 0.0357, 0.2077, 0.1981]], "relaxed_in": "r²SCAN", "starting_structure": "a calculated one from the Materials Project", "slab": {"atoms": 180, "thickness_A": 22.0, "surface_cell": {"a": 9.42, "b": 12.89, "gamma": 84.7}}}, "values": {"surface_energy_J_per_m2": 1.36, "ionisation_energy_eV": 10.58, "electron_affinity_eV": 5.75, "ionisation_energy_hse06_eV": 11.21, "electron_affinity_hse06_eV": 5.48, "gap_at_face_eV": 2.09, "filled_surface_states_above_valence_top_eV": 2.74, "tensile_surface_stress_averaged_over_directions_N_per_m": -0.1, "outer_atoms_move_out_from_slab_middle_A": {"O": -0.12}}, "ground_state": {"method": "r²SCAN", "program": "dft", "energy_above_hull_meV_per_atom": 44, "magnetic_order": "none"}, "run_times": {"this_property": ["The learned potential PET-OMat, first guess at the structure, which DFT may not use (36 atoms): 13 s on 4 vCPUs (Intel Xeon).", "The learned potential PET-OMat, screening and relaxations of candidate slabs, 4 runs: from 6.8 min (at most 128 atoms, 1 face) to 21 min (at most 200 atoms, 6 faces) on 16 vCPUs (AMD EPYC), summing to 52 min.", "r²SCAN relaxation in a fixed cell, 6 runs (4 k-points, cell with vacuum): from 45 s (72 atoms, 10 steps) to 2.9 min (180 atoms, 12 steps) on 16 vCPUs (AMD EPYC), summing to 9.8 min.", "r²SCAN single point, 9 runs (cell with vacuum): from 19 s (108 atoms, 2 k-points) to 87 s (180 atoms, 6 k-points) on 16 vCPUs (AMD EPYC), summing to 6.2 min.", "r²SCAN single point, 3 runs (36 atoms, 36 k-points): 35 to 42 s each on 4 vCPUs (AMD EPYC), summing to 1.9 min.", "r²SCAN single point with band energies, 3 runs (bands at 14 k-points, cell with vacuum): from 1.9 min (108 atoms, 9 k-points) to 2.9 min (180 atoms, 6 k-points) on 16 vCPUs (AMD EPYC), summing to 7.5 min.", "r²SCAN single point with band energies (36 atoms, 16 k-points, bands at 1 k-point): 16 s on 4 vCPUs (AMD EPYC).", "HSE06 single point with band energies (36 atoms, 16 k-points, bands at 2 k-points): 44 s on 16 vCPUs (AMD EPYC).", "HSE06 single point, 3 runs (cell with vacuum): from 97 s (72 atoms, 4 k-points) to 2.2 min (108 atoms, 2 k-points) on 16 vCPUs (AMD EPYC), summing to 6.0 min.", "Together these used 22 vCPU-hours.", "These runs were for 3 cuts of its faces together."]}}